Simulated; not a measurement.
{"formula": "C12H15F3N4O2Sn", "space_group": "P-1", "property": "spin–orbit splittings at the band edges", "method": {"name": "r²SCAN with spin–orbit coupling", "program": "dft", "known_error": "In our tests on 11 semiconductors with no atom heavier than tellurium, r²SCAN's split-off energies were typically 5% under the measured ones (in Carrier and Wei, arXiv:cond-mat/0403409), while its gaps are usually too narrow, and its spin splittings have had only one test against measurement (Sakano et al., arXiv:1205.3005)."}, "notes": ["The bands, and so the gap, were made self-consistent with spin–orbit coupling, with no atom moved.", "The crystal has an inversion, which with time reversal keeps every level twofold, so no band's spins are split.", "Coordinates of k are in the reciprocal axes of the conventional cell.", "The remaining notes are on the crystal's structure and ground state.", "In a crystal of molecules, the gap in r²SCAN+rVV10 was typically 35 to 45% narrower than by G₀W₀ in our tests."], "caution": "The crystal's structure or ground state is in some doubt; see the notes after the results.", "structure": {"cell": {"a": 8.039, "b": 8.331, "c": 11.594, "alpha": 108.24, "beta": 100.47, "gamma": 105.69}, "sites": [["Sn", "2i", 0.1371, 0.0166, 0.2298], ["C", "2i", 0.1331, 0.4026, 0.244], ["C", "2i", 0.204, 0.5197, 0.8588], ["C", "2i", 0.2039, 0.6914, 0.8474], ["C", "2i", 0.2329, 0.738, 0.4961], ["C", "2i", 0.2554, 0.5638, 0.4855], ["C", "2i", 0.2604, 0.344, 0.167], ["C", "2i", 0.2688, 0.9716, 0.8502], ["C", "2i", 0.3069, 0.3281, 0.5181], ["C", "2i", 0.3221, 0.5077, 0.5789], ["C", "2i", 0.3515, 0.2011, 0.5728], ["C", "2i", 0.3449, 0.8479, 0.873], ["C", "2i", 0.3594, 0.1602, 0.8661], ["O", "2i", 0.2549, 0.1792, 0.1404], ["O", "2i", 0.3608, 0.4561, 0.1405], ["N", "2i", 0.0504, 0.7223, 0.8088], ["N", "2i", 0.0886, 0.8932, 0.8108], ["N", "2i", 0.2055, 0.4211, 0.3738], ["N", "2i", 0.2369, 0.2772, 0.3931], ["H", "2i", 0.093, 0.7296, 0.4898], ["H", "2i", 0.1331, 0.5334, 0.2446], ["H", "2i", 0.1261, 0.4026, 0.771], ["H", "2i", 0.1466, 0.4999, 0.9339], ["H", "2i", 0.2304, 0.1205, 0.5867], ["H", "2i", 0.2678, 0.7819, 0.4215], ["H", "2i", 0.2771, 0.1977, 0.801], ["H", "2i", 0.32, 0.8411, 0.5876], ["H", "2i", 0.3425, 0.5227, 0.8826], ["H", "2i", 0.3774, 0.5892, 0.6789], ["H", "2i", 0.3795, 0.2528, 0.9623], ["H", "2i", 0.3989, 0.1092, 0.5088], ["H", "2i", 0.454, 0.2748, 0.6646], ["H", "2i", 0.4866, 0.8687, 0.9021], ["H", "2i", 0.4905, 0.1766, 0.8487], ["F", "2i", 0.0242, 0.9003, 0.3322], ["F", "2i", 0.0388, 0.8036, 0.0741], ["F", "2i", 0.3614, -0.0226, 0.2838]], "relaxed_in": "r²SCAN+rVV10", "starting_structure": "a measured one from the Crystallography Open Database"}, "values": {"r²SCAN_gap_without_the_coupling_eV": 4.33, "r²SCAN_gap_with_the_coupling_eV": 4.33, "valence_top_at": "zone-boundary point k = (0.5, −0.5, 0.5)", "conduction_bottom_at": "zone-boundary point k = (0.5, −0.5, 0.5)", "valence_spin_splitting_meV": 0, "valence_spin_splitting_coefficient_α_eV_Å": 0, "conduction_spin_splitting_meV": 0, "conduction_spin_splitting_coefficient_α_eV_Å": 0}, "ground_state": {"method": "r²SCAN+rVV10", "program": "dft", "energy_above_hull_meV_per_atom": 226, "magnetic_order": "none"}, "notes_on_the_results": {"notes": ["Without the coupling, neither edge is a threefold level that lies clear of the other bands, so no split-off energy is given.", "The remaining notes are on the crystal's structure and ground state.", "The crystal's relaxation moved far from the starting structure."]}, "run_times": {"this_property": ["r²SCAN single point, 2 runs (74 atoms): 14 s (18 k-points) and 55 s (75 k-points) on 16 vCPUs (Intel Xeon).", "r²SCAN single point with band energies, 3 runs (74 atoms, 18 k-points): from 10 s (bands at 15 k-points) to 63 s (bands at 98 k-points) on 16 vCPUs, summing to 1.8 min.", "r²SCAN+SOC single point with band energies (74 atoms, 18 k-points, with a search for the band edges over many further k-points): 50 s on 16 vCPUs (Intel Xeon).", "Together these used 60 vCPU-minutes."]}}